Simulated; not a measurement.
{"material": "amorphous Hf₅₀La₃₉Si₁₁ oxynitride with 13% N", "nominal_atomic_percent": {"Hf": 18.55, "La": 14.47, "N": 8.18, "O": 54.72, "Si": 4.08}, "how_its_cells_were_made": "The learned potential PET-MAD-S 1.6 cooled 6 melts of about 97 atoms (starting temperature 4300 to 4500 K) at 95 to 99 K/ps, with its pressure corrected to DFT's, to 45% of their starting temperature, and then to 300 K in a few ps. VASP, in r²SCAN+rVV10 without spin, then relaxed each glass's atoms and volume at 0 K. Springs kept the hot anions from pairing. So fast a quench leaves more disorder than a real glass has, and the composition may really crystallise or unmix.", "cell": "Number 1 of 6. One cell's values scatter about the glass's.", "atoms_in_the_cell": {"Hf": 18, "La": 14, "N": 8, "O": 53, "Si": 4}, "structure": {"method": "A learned potential's quench, last relaxed in r²SCAN+rVV10 by our DFT code.", "cubic_cell_side_angstrom": 11.15, "positions_angstrom": {"Hf": [[1.04, 1.86, 1.52], [8.34, 6.02, 9.72], [9.04, 6.27, 6.04], [6.09, 9.41, 2.7], [6.1, 0.3, 0.58], [1.68, 7.24, 9.84], [9.71, 10.89, 1.63], [0.65, 0.43, 4.42], [8.32, 8.44, 0.26], [0.49, 8.13, 6.29], [6.15, 7.78, 5.59], [3.28, 8.34, 4.55], [4.83, 2.35, 2.54], [10.87, 5.19, 0.73], [5.33, 4.94, 4.14], [8.96, 9.46, 5.05], [5.54, 0.95, 8.71], [8.84, 0.96, 6.91]], "La": [[6.66, 3.88, 7.19], [0.5, 8.1, 2.68], [8.43, 6.15, 2.8], [3.88, 9.19, 8.57], [2.93, 5.77, 7.05], [2.66, 3.25, 10.0], [1.41, 4.41, 3.97], [8.65, 2.7, 0.16], [5.24, 6.78, 0.52], [0.56, 11.08, 9.52], [5.46, 0.6, 5.41], [10.89, 3.97, 7.72], [3.02, 10.46, 1.09], [9.14, 2.65, 3.95]], "N": [[7.89, 8.07, 6.67], [7.23, 0.83, 10.09], [10.16, 9.49, 6.9], [9.43, 10.18, 10.72], [5.9, 2.42, 0.78], [0.33, 2.23, 3.43], [6.92, 7.36, 10.2], [5.39, 0.34, 2.65]], "O": [[8.88, 2.9, 6.57], [4.79, 6.94, 4.05], [1.48, 9.46, 4.94], [9.68, 8.73, 1.81], [1.9, 9.26, 10.36], [0.05, 5.85, 2.66], [2.3, 10.83, 7.84], [1.45, 4.24, 6.2], [9.46, 4.86, 4.7], [5.04, 9.28, 0.99], [7.05, 5.95, 5.2], [8.09, 10.18, 8.34], [5.05, 9.48, 4.6], [4.63, 0.03, 10.3], [1.4, 2.08, 8.1], [5.92, 2.82, 4.34], [7.04, 4.42, 10.31], [0.81, 6.86, 0.39], [0.81, 10.9, 2.15], [5.2, 2.98, 9.27], [10.08, 10.47, 3.74], [9.35, 7.81, 9.08], [10.09, 7.7, 4.75], [8.55, 1.31, 2.12], [6.42, 5.03, 2.49], [8.43, 5.32, 7.76], [3.72, 4.09, 3.32], [10.83, 6.35, 6.94], [4.34, 7.85, 6.55], [1.97, 1.18, 10.83], [1.18, 3.75, 0.76], [3.97, 1.72, 7.43], [3.61, 7.12, 9.85], [9.57, 1.06, 8.85], [3.01, 1.66, 2.06], [2.24, 1.06, 5.57], [6.83, 1.59, 7.27], [9.96, 4.46, 10.09], [9.4, 4.11, 1.8], [6.99, 7.73, 1.76], [1.72, 7.92, 7.87], [9.17, 6.52, 0.41], [7.41, 8.59, 4.1], [1.62, 5.21, 9.08], [10.47, 1.02, 5.74], [7.83, 11.15, 5.39], [5.33, 10.54, 7.49], [7.53, 10.19, 1.39], [4.84, 4.82, 6.21], [1.95, 6.88, 5.09], [2.87, 8.57, 2.65], [4.4, 4.54, 11.12], [10.57, 1.27, 0.44]], "Si": [[8.57, 11.09, 9.64], [5.67, 3.61, 10.73], [8.89, 8.8, 7.86], [2.45, 1.17, 7.18]]}}, "density": {"method": "The volume that VASP's r²SCAN+rVV10 gave after the learned potential's quench.", "known_error": "It was 4% from the measured density (root mean square) in 45 oxide glasses and dense films.", "g_per_cm3": 7.46}, "thermal_conductivity": {"method": "Calculated by the harmonic theory of Allen and Feldman, in r²SCAN+rVV10 without spin, by our plane-wave PAW DFT code. That relaxed the cell's atoms again at its volume, to 0.003 eV/Å, and found its force constants by perturbation theory, at 500 eV and Γ. They were interpolated to 4×4×4 wavevectors, with the long-ranged forces of the Born charges. A mode's diffusivity sums its couplings to the others by the heat flux, and we gave that sum's delta function a Gaussian's standard deviation of 1 meV, which is four spacings of the lower half of the modes. The modes have Bose–Einstein statistics, and the structure is frozen at every temperature. Anharmonicity, the long free paths of sound waves, any electrons' heat and a film's interfaces are left out.", "known_error": "It usually reads low, and it failed its check on films. For about 55 bulk oxide glasses at room temperature, it gave a median 0.8 of the measured value, and 0.65 to 1.1 for eight in ten. About a quarter of those were measured as diffusivities, which we multiplied by our own heat capacities. For 19 oxide and nitride films the median was 0.8 too, but that range was 0.5 to 1.6, and it predicted the changes between one laboratory's films no better than assuming none. In–Zn and In–Ga–Zn oxides read 0.45 to 0.75, and no oxide of Hf or Zr could be checked. Other temperatures are nearly unchecked, and the cold values can be much lower still, as Si₃N₄'s was at 100 K.", "at_300_k_w_per_m_k": 0.718, "along_x_y_and_z_at_300_k_w_per_m_k": [0.718, 0.737, 0.698], "by_temperature_w_per_m_k": {"100 K": 0.383, "150 K": 0.512, "200 K": 0.606, "250 K": 0.672, "300 K": 0.718, "400 K": 0.774, "500 K": 0.804, "600 K": 0.823}}, "dielectric_response": {"method": "Perturbation theory in r²SCAN+rVV10 by our DFT code, on a shifted 2×2×2 mesh, with the ions' part from the harmonic modes at Γ. One soft mode can dominate that part in a cell.", "known_error": "These weren't themselves checked against measurements. In 356 oxide cells both constants were a median 2% above those of a method in VASP, whose static constant erred by about 25% against measured oxides. That one was 1.6 to 1.8 times too high for five of nine films with much La or Zr, and only 0.4 to 0.6 of the four highest measured constants, those of Nb₂O₅, SrTa₂O₆, LaLuO₃ and a bismuth borate.", "electronic_dielectric_constant": 4.38, "static_dielectric_constant": 21.9, "mean_born_charges_e": {"Hf": 4.76, "La": 4.2, "N": -2.89, "O": -2.54, "Si": 3.27}}, "run_times": ["r²SCAN+rVV10 relaxation, perturbation theory with a field and Allen–Feldman sums in our DFT code (97 atoms): 799 s on 16 vCPUs (AMD EPYC)."]}